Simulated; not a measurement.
{"title": "Selective deposition: Mo(CO)₆ [hexacarbonylmolybdenum] on a layer of the inhibitor BuCCH [1-hexyne] on bare Mo(110)", "layer": {"each_molecule_binds_by": "BuCCH → C₆H₉* + ½ H₂", "molecules_in_the_full_cell": 9, "molecules_per_nm2": 5.9, "note": "The layer is taken as given here, whether or not it would form and last at a process's temperature."}, "notation": "A star marks what is bound to the surface, and an inhibitor's group is written as its formula in square brackets.", "series": [{"series": "Selective deposition: Mo(CO)₆ [hexacarbonylmolybdenum] on a layer of BuCCH [1-hexyne] on each surface", "what_changes": "the surface"}, {"series": "Selective deposition: each precursor on a layer of BuCCH [1-hexyne] on bare Mo(110)", "what_changes": "the precursor"}, {"series": "Selective deposition: Mo(CO)₆ [hexacarbonylmolybdenum] on a layer of each inhibitor on bare Mo(110)", "what_changes": "the inhibitor"}], "method": {"slab": "The slab was cut from the bulk crystal, with 4 atomic layers. The lowest 2 are held at the bulk's places. Its pattern was then repeated in a wider cell. Learned potentials proposed the layer's packing. For this record DFT relaxed all but the 44 held atoms of the slab's 223 (Mo₈₈C₅₄H₈₁), in a periodic cell of 12.96 by 13.34 Å at 117° (1.54 nm²) that is 32.5 Å high. Those atoms and that height are the full layer's.", "dft": "Plane-wave PAW DFT, with a cutoff of 540 eV (around which the plane waves fade out), a 2×2 mesh of k-points shifted from Γ by 0.5 and 0.5 of a step, Gaussian smearing of 0.2 eV and a dipole correction. Each gas is one molecule in a box, at the same cutoff. Structures were converged on r²SCAN+rVV10's own forces, to 0.05 eV/Å, or at worst 0.1, unless a doubt says otherwise, by our optimiser, in which a learned potential only chooses the next point. Each energy is then a single point with a search for lower electronic states, magnetic ones included. The values in optB88-vdW and rev-vdW-DF2 are such single points on r²SCAN+rVV10's structures, and not those methods' own minima or saddles.", "search": "The structures were proposed by the potential PET-MAD (PET-MAD-S 1.6, learned from r²SCAN without spin), with D3(BJ) added. For binding, the whole precursor was dropped on the layer from up to 24 starts, and the lowest were briefly annealed with the layer. A reaction's own start counts as bound too, unless the potential's way in to it has a hump that would hinder it. A lower start behind such a hump is noted, or listed as a reaction if it binds by over 1.8 eV. Each search's energies count from the lowest, in DFT, of a few forms of the layer alone, among them any lower one that it had itself made. These reactions were searched, unless a note says otherwise: the sort that is fastest on the clean face and up to two others, at the roomiest places that the layer leaves, and the likeliest of a few sorts of attack on the inhibitor. For each, the precursor was lowered into the layer from up to 24 starts, held with its bonds half made, and annealed. The lowest structures were climbed to saddles, or scanned along those bonds. Where the top was low, the precursor was also drawn back out by stages, to look for a higher point on its way in. DFT then converged the best path's top and its products, but didn't follow the path between them. A saddle has a negative curvature in DFT along the reacting bonds, and may have soft unstable motions besides. Where none was reached, the top is a structure that springs held, without the springs' energy, which can lie above or below the true saddle. Where the way in has a top too, the values are for the one whose free energy at 500 K is estimated to be higher, and each rate takes whichever is higher by its own method and temperature. A second learned potential also annealed some of the best structures, and its structure is used where DFT found that clearly lower. A lower pose or path, or another reaction altogether, may exist.", "states": "All of these are r²SCAN+rVV10's, unless a key names another method. An atom's number is its place in the cell, and a bonded neighbour is any atom within about 1.3 times the sum of the covalent radii, which at a saddle can be a mere contact. Energies count from the surface before the step, with any arriving gas far away. The dipole is the whole cell's, and is positive where its positive end is on top. The room above a site is the mean distance to the inhibitors' nearest heavy atom from points 1.5, 3 and 4.5 Å above it, each counted up to 6 Å.", "rates": "Rates are by transition-state theory, from each named method's energies on r²SCAN+rVV10's structures, with a value for each temperature. The spread is the range of the methods' logarithms. rev-vdW-DF2 and optB88-vdW are close kin, so their agreement shows little. Gases are ideal, with their translation, rigid rotation, symmetry number and spin. Estimated vibrations come from a rule of ours, which turns a gas's rigid motions into soft vibrations and is fitted to calculated ones, so their prefactors are only typical ones. On 919 calculated states, most of them outside that fit, it misses the free energy's thermal part by 12% on average (about 13-fold in a rate at 280 °C), and by far more with bulky ligands, so it's shifted to match a like calculated state where there is one. For a bulky precursor that is bonded or reacting on an insulator's layer, that shift instead comes from fits of ours to how tightly its structure is held, made on about 4,000 calculated states. With each face left out in turn, they miss those states' thermal part by 5% on average (about threefold in a rate at 250 °C). They're less sure in the most crowded states, and at a top that is no saddle. On a conductor's layer the same fits are used, and are less sure, since they were made on insulators. They're corrected there by half of their mean miss on the clean face, for that precursor or else for others. Every site is taken to cover 0.2 nm², to match the calculated one, to ignore its neighbours and to trap each molecule that strikes it while it's empty. Desorption follows from that by detailed balance. “At once” marks a constant over kT/h, about 10¹³ s⁻¹, where this theory fails and no spread is given. A reaction's rate is how fast an unreacted site is converted for good, if that were its only reaction. A product can fall back until its by-product leaves, or until a further step uses it up, which is assumed to take a second. Only the time that a site spends unreacted is counted, so a rate can exceed that step's. The rate includes the wait for a molecule, so it can't exceed the collisions, and methods that all reach that limit may still differ on the barrier. Tunnelling, other conformers and a weakly bound molecule's free gliding are left out, so the spread isn't the whole error. These are single steps on an ideal face, and not rates of growth."}, "known_errors": ["This method's transition states missed our check against measurements: r²SCAN+rVV10 put 18 of 19, mostly of small molecules on silicon and metals, lower against the gas than experiments do, and was off by 0.38 eV on average (76% of their mean size, or 3.7 decades in a rate at 250 °C), and rev-vdW-DF2 by 0.30 eV (59%). A second check judged r²SCAN+rVV10's mean errors by pass marks that we fixed beforehand. Its measurements are mostly of small molecules, and its desorptions mostly of weakly bound ones, near 200 K. The 55 free-energy barriers to desorption from metals were 22% off, mostly too high, which passes, but is no better than guessing one value for all (rev-vdW-DF2 was 30% off, mostly too low, and misses). Without Au and Ag r²SCAN+rVV10's error is 32%, which would miss. The 31 on bare oxides and graphite were 18% off, which passes (rev-vdW-DF2 was 29% off, and misses). The 20 prefactors of desorption were 1.5 decades off, mostly too high, which only just passes, but is no better than guessing one value for all. The 16 free-energy barriers to a first reaction on metals were 26% off, mostly too low, which misses (rev-vdW-DF2 was 26% off, mostly too low, and misses). The 14 free-energy barriers to a layer's decomposition on metals were 51% off, mostly too high, which misses, and is no better than guessing one value for all (rev-vdW-DF2 was 50% off, and misses). The worst was four times too high, in a perfect layer that left its fragments no free site, and 3 more layers gave no value. The 10 chances that a precursor reacts at a collision were 4.2 decades off, too high in 8, which misses, and is no better than guessing one value for all (rev-vdW-DF2 was 4.0 decades off, too high in 8, and misses). About half of those references are our estimates from the dose that saturates a face, whereas the calculation is for its best site. The 12 chances that H₂ or CH₄ reacts at a collision with a metal were 1.6 decades off, too high in 12, which passes (rev-vdW-DF2 was 1.0 decades off, too high in 10, and passes). The 43 full layers' densities were 27% off, which misses. On metals the outcome was right for 42 of 43 molecules that react on heating, and 18 of 27 that leave whole, which misses. Another 5 of its slowest cases hadn't ended. No rate was checked for a precursor of Mo, Ru or Hf, on a native oxide, or for any precursor on a layer.", "The layer is one packing in a small periodic cell, on an ideal slab, and a missing molecule repeats in every cell. A real layer has a range of gaps, and boundaries and dirt, and can spread aside to make room. A co-reactant can also change it, as by hydrolysing a silane's remaining ligands. So these numbers don't say whether a real film grows. No barrier in a layer has been checked against a measurement.", "Forty cases on layers were searched again, from another seed and with twice the effort. In r²SCAN+rVV10, 76 bound states moved by 0.06 eV on average (5% of the binding), and three were lower by 0.2 to 0.9 eV. 126 reactions' tops moved by 0.15 eV (13% of their mean distance from the gas's level): 12 were lower by 0.2 to 1.3 eV, and 14 higher by 0.2 to 1.0. So the fastest rate at 250 °C moved over a hundredfold on 17 of 75 faces. Both searches share their potentials and their rules for sites, and can miss the same path.", "Outside the rates, energies are electronic ones, extrapolated to no smearing, with no zero-point, thermal or entropy terms and no spin–orbit coupling. They hold for this slab and coverage, and the slab's size wasn't varied for this case.", "These are calculated steps on ideal slabs, and no forecast of whether or where a film grows, even where the methods agree. A rule that we built on such steps called 22 of 50 published cases of selective deposition rightly (44%), where always saying “no selectivity” gets 25."], "on_the_full_layer": {"the_layer_alone": {"room_above_the_roomiest_site_Å": 2.0, "work_function_eV": 3.48, "dipole_e_Å": 1.15}, "binding": {"value": {"quantity": "adsorption energy of the whole precursor, which is negative where it binds", "eV": {"r²SCAN+rVV10": -0.35, "optB88-vdW": -0.45, "rev-vdW-DF2": -0.27}, "agreement": "The slab's 3 methods with dispersion agree on the sign, and span 0.18 eV, or 51% of r²SCAN+rVV10's value."}, "held_by": "no bond or hydrogen bond, going by distances", "shortest_distances_Å": {"its O to an inhibitor's H": 2.66}, "height_of_its_Mo_above_the_undisturbed_layer's_highest_heavy_atom_Å": 3.6, "bader_charge_of_the_bound_molecule_e": -0.02}, "reactions": [{"sort": "scission of its Mo–CO bond", "equation": "Mo(CO)₆ → Mo(CO)₅* + CO*"}], "not_searched": ["No attack on the inhibitor was searched, since none of the usual sorts suits it and this precursor."], "rates": {"celsius": [150, 250, 350], "gas_pressure_Pa": 10, "log10_collisions_with_a_site_per_second": [4.2, 4.2, 4.1], "the_whole_molecule": {"vibrations": "estimated", "entropy_of_adsorption_J_per_mol_K_at_250_C_and_1_bar": -162, "desorption": {"log10_rate_constant_per_second": {"r²SCAN+rVV10": ["at once", "at once", "at once"], "rev-vdW-DF2": ["at once", "at once", "at once"], "optB88-vdW": [12.3, "at once", "at once"]}}, "log10_share_of_sites_taken_if_it_did_not_react": {"r²SCAN+rVV10": [-9.3, -9.9, -10.3], "rev-vdW-DF2": [-10.3, -10.7, -11.0], "optB88-vdW": [-8.1, -9.0, -9.5], "spread": [2.2, 1.7, 1.5]}}, "reactions": [{"equation": "Mo(CO)₆ → Mo(CO)₅* + CO*"}]}}, "on_the_layer_with_one_molecule_missing": {"the_layer_alone": {"room_above_the_roomiest_site_Å": 2.7, "work_function_eV": 3.55, "dipole_e_Å": 1.09}, "binding": {"value": {"quantity": "adsorption energy of the whole precursor, which is negative where it binds", "eV": {"r²SCAN+rVV10": -0.45, "optB88-vdW": -0.6, "rev-vdW-DF2": -0.34}, "agreement": "The slab's 3 methods with dispersion agree on the sign, and span 0.26 eV, or 58% of r²SCAN+rVV10's value."}, "held_by": "no bond or hydrogen bond, going by distances", "shortest_distances_Å": {"its O to an inhibitor's H": 2.41}, "height_of_its_Mo_above_the_undisturbed_layer's_highest_heavy_atom_Å": 2.1, "bader_charge_of_the_bound_molecule_e": -0.03}, "reactions": [{"sort": "scission of its Mo–CO bond", "equation": "Mo(CO)₆ → Mo(CO)₅* + CO*", "outcome": "Its products didn't keep their bonds as DFT relaxed them."}], "not_searched": ["No attack on the inhibitor was searched, since none of the usual sorts suits it and this precursor."], "rates": {"celsius": [150, 250, 350], "gas_pressure_Pa": 10, "log10_collisions_with_a_site_per_second": [4.2, 4.2, 4.1], "the_whole_molecule": {"vibrations": "estimated", "entropy_of_adsorption_J_per_mol_K_at_250_C_and_1_bar": -162, "desorption": {"log10_rate_constant_per_second": {"r²SCAN+rVV10": [12.4, "at once", "at once"], "rev-vdW-DF2": ["at once", "at once", "at once"], "optB88-vdW": [10.5, 11.7, 12.4]}}, "log10_share_of_sites_taken_if_it_did_not_react": {"r²SCAN+rVV10": [-8.2, -9.0, -9.6], "rev-vdW-DF2": [-9.5, -10.0, -10.4], "optB88-vdW": [-6.3, -7.5, -8.3], "spread": [3.2, 2.5, 2.1]}}}, "notes_on_the_results": {"doubts": ["No reaction with lasting products was found, which doesn't show that there is none."]}}, "run_times": ["annealing of the layer with the learned potential PET-MAD and D3(BJ), 2 runs (208 to 223 atoms): 411 to 679 s each on 16 vCPUs (AMD EPYC, Intel Xeon).", "search for the precursor's poses on the layer with the learned potential PET-MAD and D3(BJ), 2 runs (221 to 236 atoms): 859 to 1,255 s each on 16 vCPUs (AMD EPYC).", "search for the precursor's reaction in the layer with the learned potential PET-MAD and D3(BJ), 2 runs (221 to 236 atoms): 2,357 to 8,083 s each on 16 vCPUs (AMD EPYC).", "r²SCAN+rVV10 relaxation of a molecule in the DFT code, with the learned potential PET-MAD choosing the steps (13 atoms): 85 s on 8 vCPUs (AMD EPYC).", "r²SCAN+rVV10 single point of a molecule in the DFT code, with a search for lower electronic states (13 atoms): 46 s on 8 vCPUs (AMD EPYC).", "r²SCAN+rVV10 relaxation, with the learned potential PET-MAD choosing the steps, 7 runs (208 to 236 atoms): 105 to 1,385 s each on 16 vCPUs (AMD EPYC, Intel Xeon).", "anneals by molecular dynamics, and relaxations with a learned potential, and not DFT, 2 runs (221 to 236 atoms): 202 to 215 s each on one shared H100.", "r²SCAN+rVV10 single point, with a search for lower electronic states, 5 runs (208 to 236 atoms): 1,624 to 5,308 s each on 16 vCPUs (AMD EPYC, Intel Xeon).", "r²SCAN+rVV10 held relaxation, with the learned potential PET-MAD choosing the steps (236 atoms): 465 s on 16 vCPUs (AMD EPYC).", "rev-vdW-DF2 single point, with a search for lower electronic states, 5 runs (208 to 236 atoms): 750 to 3,307 s each on 16 vCPUs (AMD EPYC, Intel Xeon).", "optB88-vdW single point, with a search for lower electronic states, 5 runs (208 to 236 atoms): 738 to 2,748 s each on 16 vCPUs (AMD EPYC, Intel Xeon).", "rev-vdW-DF2 single point of a molecule in the DFT code, with a search for lower electronic states (13 atoms): 25 s on 8 vCPUs (AMD EPYC).", "optB88-vdW single point of a molecule in the DFT code, with a search for lower electronic states (13 atoms): 25 s on 8 vCPUs (AMD EPYC)."]}